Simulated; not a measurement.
{"formula": "CaPd6Bi4", "space_group": "P-6m2", "property": "optical response and colour of a metal", "method": {"name": "r²SCAN", "program": "dft", "known_error": "In our tests on 21 metals, its reflectance near 633 nm missed the measured one by 4 percentage points in the median, but by 19 to 28 in copper, TiN and AuAl₂, and in an earlier test by 38 in VN."}, "notes": ["The spectrum is that of independent particles, without local fields or spin–orbit coupling. The free electrons' damping isn't calculated, but taken as 0.1 eV. The transitions between bands are smeared by 0.1 eV, and their lifetimes, which would smooth peaks and dips, are left out.", "A reflectance is a flat surface's at normal incidence, and the colour is that of its mirror reflection in daylight. They and ε are means over polarisations. The film is free-standing and has that mean ε, and the sunlight is AM1.5G. The sphere is far smaller than the wavelength, and a value for a range is a mean over photon energy.", "The lowest plasmon is taken as the first energy at which ε₁ rises through zero with an ε₂ under 2, or under 5 if that zero is sharp. The strongest peak of energy loss can lie far higher. Over 8 eV ε₁ often grazes zero, so the plasmon can be many eV wide, and another zero could have counted. Its energy hasn't been tested against measurement."], "structure": {"cell": {"a": 7.906, "c": 4.338}, "sites": [["Ca", "1a", 0, 0, 0], ["Pd", "3j", 0.5416, 0.4584, 0], ["Pd", "3k", 0.2052, 0.7948, 0.5], ["Bi", "1c", "1/3", "2/3", 0], ["Bi", "3k", 0.8135, 0.1865, 0.5]], "relaxed_in": "r²SCAN", "starting_structure": "a guess, made by putting other elements into a known structure and scaling its cell"}, "values": {"unscreened_plasma_energy_of_free_electrons_eV": 4.02, "least_unscreened_plasma_energy_over_polarisations_eV": 3.7, "polarisation_of_plasmon_and_onset": "along c", "lowest_plasmon_eV": 11.15, "interband_onset_eV": null, "reflectance_percent": {"450 nm": 45, "550 nm": 48, "633 nm": 56, "650 nm": 58}, "permittivity_at_633_nm": {"ε1": -5.4, "ε2": 12}, "interband_ε2": {"0.5 eV": 105, "0.75 eV": 58, "1 eV": 32, "1.25 eV": 28, "1.5 eV": 21, "2 eV": 12, "3 eV": 10, "5 eV": 6.7}, "plasmonic_quality_−ε1/ε2_at_633_nm": 0.44, "colour_CIELAB": {"L*": 76, "a*": 3, "b*": 5, "C*": 6}, "sunlight_absorbed_by_an_opaque_piece_percent": 38, "daylight_through_a_10_nm_film_percent": 36, "width_of_hyperbolic_range_eV": 0.0, "absorption_of_a_small_sphere_in_water_um2_per_um3": {"400 to 700 nm": 22, "700 to 1350 nm": 5.7}, "mean_interband_ε2_from_800_to_2500_nm": 44}, "ground_state": {"method": "r²SCAN", "program": "dft", "energy_above_hull_meV_per_atom": 84, "magnetic_order": "none"}, "notes_on_the_results": {"notes": ["The free electrons' plasma energy is 4.02 eV (3.7 across c and 4.6 along c). The plasmon is given for light polarised along c, where the crystal conducts best. That polarisation's ε₁ first rises through zero at 2.22 eV, but with an ε₂ of 9.6 that is too damped to count as a plasmon. The lowest zero that is sharp, or has little loss, is the plasmon at 11.15 eV.", "For light polarised along c, the ε₂ of the transitions between bands is already over 1 at 0.3 eV, the lowest energy that is looked at, so no onset is given. A clear window, in which it stays under 1 just above the plasmon, is looked for only where the plasmon lies under 5 eV.", "At 633 nm, by axis, ε is −7.0 + 13i across c and −2.1 + 10i along c. Depending on the polarisation, it reflects 60% across c and 48% along c, a contrast of 13 points by the unrounded values.", "The absorption of a small sphere of it in water has no strong, clear peak between 0.5 and 5 eV, but rises to 71 μm² per μm³ by 5 eV. The sphere's plasmon needs ε₁ near −3.5 and a small ε₂.", "From 2.23 eV to 3.72 eV, ε₁ is negative for one polarisation and positive for another. But to count as hyperbolic it has to be larger in size than ε₂ in both, and no such range is 0.05 eV wide. Within that stretch it comes nearest at 2.80 eV, where ε is −2.4 + 11i across c and 2.4 + 9.5i along c."]}, "run_times": {"this_property": ["r²SCAN single point with independent-particle optics (11 atoms, 360 k-points, 193 bands, k·p interpolation between the k-points): 2.9 min on 4 vCPUs (AMD EPYC)."]}}